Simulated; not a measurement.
{"formula": "SrVO(PO4)", "space_group": "C2/c", "property": "relaxed structure and formation energy", "method": {"name": "r²SCAN+U (U = 1 eV on V)", "program": "dft", "known_error": "On oxides and halides with a U in our tests, it missed measured formation enthalpies by 0.03 eV per atom and volumes by 1% on average. Its competing phases and elements may have used one too. Put on one zero, their energies agreed within 0.13 meV per atom in nine of ten, but about one magnetic run in fifty ended in another state."}, "notes": ["A learned potential took the relaxation's first steps, and DFT finished it. No distortion of lower symmetry was looked for, except any that an order of spins or orbitals brings, so the crystal may be unstable against one.", "The hull is built from a list of measured and predicted phases of these elements, in the same method. Most of those were relaxed by a learned potential and then loosely by DFT, which in a few left the potential's cell as it was.", "The energies of the metals with a U, and of O₂, F₂ and Cl₂, each have a shift that is fitted to measured formation enthalpies.", "A label such as O1 counts that element's sites, in the structure's order.", "The formation energy is relative to fcc Sr (ferromagnetic in r²SCAN, unlike the real metal; the moments lower that metal by about 8 meV per Sr atom), V's fitted energy, black P (measured enthalpies usually start from red P or else from white P, which lies higher) and O₂'s fitted energy.", "Our list of phases has no other structure of this formula, so none was compared.", "In our tests on oxides, the gap in r²SCAN with a U missed measured ones by 0.5 eV on average, and was about as often too wide as too narrow.", "r²SCAN+U can choose the wrong magnetic order, or give one to a crystal that really has none."], "caution": "Some of these results are doubtful; see the notes after them.", "structure": {"cell": {"a": 6.713, "b": 8.987, "c": 7.021, "beta": 112.97}, "sites": [["Sr", "4e", 0, 0.3315, 0.25], ["V", "4a", 0, 0, 0], ["P", "4e", 0, 0.6834, 0.25], ["O", "4e", 0, 0.0635, 0.25], ["O", "8f", 0.0988, 0.2186, 0.6275], ["O", "8f", 0.1723, 0.4187, 0.9063]], "relaxed_in": "r²SCAN+U (U = 1 eV on V)", "before_relaxation": {"source": "a calculated one from the Alexandria database", "space_group": "C2/c", "cell": {"a": 6.808, "b": 9.098, "c": 7.143, "beta": 113.19}, "sites": [["Sr", "4e", 0, 0.3306, 0.25], ["V", "4a", 0, 0, 0], ["P", "4e", 0, 0.6823, 0.25], ["O", "4e", 0, 0.067, 0.25], ["O", "8f", 0.0973, 0.22, 0.6278], ["O", "8f", 0.1721, 0.4201, 0.9038]]}}, "values": {"formation_energy_eV_per_atom": -2.905, "energy_above_hull_meV_per_atom": 31, "band_gap_eV": 0.75, "gap_is_direct": false, "least_direct_gap_eV": 0.78, "density_g_per_cm3": 4.25, "volume_Å3_per_atom": 12.19, "magnetic_order": "ferromagnetic", "kind_of_order_is_decided_in_this_method": false, "net_moment_μB_per_formula_unit": 2.0, "dimensions_of_bonding": 3, "is_polar": false, "nearest_neighbours_Å": {"P–O": 1.55, "V–O": 1.85, "Sr–O": 2.41}, "neighbours": {"Sr": "9 O (7 at 2.41 to 2.67 and 2 at 3.15 Å) [2 more O at 3.60 Å]", "V": "6 O (2 at 1.85, 2 at 2.15 and 2 at 2.16 Å, the nearest two 180° apart) [VO₆ octahedron, uneven bonds, angles 86 to 94°]", "P": "4 O at 1.55 Å", "O1": "2 V at 1.85 Å (144° apart) and 1 Sr at 2.41 Å", "O2": "1 P at 1.55 Å, 1 V at 2.15 Å (P–O–V 128°) and 2 Sr at 2.53 and 2.67 Å", "O3": "1 P at 1.55 Å, 1 V at 2.16 Å (P–O–V 144°) and 2 Sr at 2.57 and 3.15 Å"}, "shortest_distances_of_other_pairs_Å": {"Sr–P": 3.16, "Sr–V": 3.46, "V–V": 3.51}, "lowest_mixture_of_other_formulas": [{"formula": "SrV2O(PO4)2", "space_group": "Pnma", "share_of_atoms": 0.438, "formation_energy_eV_per_atom": -2.792, "structure_is_from": "the Materials Project"}, {"formula": "Sr3(PO4)2", "space_group": "R-3m", "share_of_atoms": 0.406, "formation_energy_eV_per_atom": -3.253, "structure_is_from": "the Materials Project"}, {"formula": "V2O3", "space_group": "C2/c", "share_of_atoms": 0.156, "formation_energy_eV_per_atom": -2.517, "structure_is_from": "the Materials Project"}], "energy_above_that_mixture_meV_per_atom": 31}, "notes_on_the_results": {"notes": ["Another state ties with parallel spins, which are shown by convention.", "Through its 9 O, Sr shares edges with 4 Sr, 4 V and 3 P, and corners with 2 V and 2 P. Through its 6 O, V shares edges with 4 Sr, and corners with 2 Sr, 2 V (V–O–V 144°) and 4 P. Through its 4 O, P shares edges with 3 Sr, and corners with 2 Sr and 4 V.", "The magnetic order is undecided, since the lowest states are too close to rank with confidence.", "Occupations of the d shells' natural orbitals, out of 1 for each spin, with U = 1 eV on V: V, majority 0.99, 0.89, 0.40, 0.26, 0.15 and minority 0.23, 0.13, 0.12, 0.10, 0.04.", "The electrons with a U may settle in several states, and this is the lowest that a search found in this cell.", "The band gap is indirect, from a point near k = (0.82, 0.04, −0.52) to Γ. Both edges of the gap belong to the majority spin. The least direct gap within one spin lies at a point near k = (0.17, 0.96, −0.46). Here k is in the reciprocal axes of the conventional cell."]}, "run_times": {"relaxation_and_ground_state": ["The learned potential PET-OMat, first guess at the structure, which DFT may not use (16 atoms): 8 s on 4 vCPUs (Intel Xeon).", "r²SCAN+U single point, 5 runs (16 atoms): from 10 s (30 k-points, spin-polarised, light settings) to 19 s (48 k-points, spin-polarised) on 4 vCPUs (AMD EPYC), summing to 71 s.", "r²SCAN+U single point, 19 runs (spin-polarised): from 9 s (16 atoms, 96 k-points, light settings) to 97 s (32 atoms, 120 k-points) on 16 vCPUs, summing to 7.4 min.", "r²SCAN+U search for the lowest filling of the orbitals, 2 runs (16 atoms, 18 k-points, spin-polarised, light settings): 9 to 39 s each on 4 vCPUs (AMD EPYC).", "r²SCAN+U relaxation, 2 runs (spin-polarised): 19 s (16 atoms, 100 k-points, 6 steps) and 30 s (32 atoms, 24 k-points, 7 steps) on 16 vCPUs (AMD EPYC).", "r²SCAN+U single point with band energies, 6 runs (16 atoms, 240 k-points, spin-polarised): from 15 s (bands at 15 k-points) to 37 s (bands at 195 k-points) on 16 vCPUs (AMD EPYC), summing to 2.3 min.", "Together these used 2.9 vCPU-hours."]}}